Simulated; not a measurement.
{"formula": "AgGaO2", "space_group": "P6_3/mmc", "property": "lattice thermal conductivity", "of": {"temperature_K": 600}, "method": {"name": "the phonons' Boltzmann equation with three-phonon, four-phonon and isotope scattering, and wave-like tunnelling between branches, on forces from r²SCAN", "program": "The DFT code, phono3py 4.13 and FourPhonon 1.3, with our own scripts for the force constants", "known_error": "In our test of r²SCAN near 300 K on 44 crystals that are bonded in three dimensions, it lay typically 13% above single crystals' measured values and 50% above polycrystals', and one in ten was off by a factor of 2."}, "notes": ["The crystal is taken as perfectly ordered, and any mixing of its elements on one kind of site, as in a solid solution, would usually lower the conductivity, and greatly if their masses differ widely.", "The conductivity is a mean over directions, for the perfect lattice as it is at 0 K, whether or not that survives to this temperature.", "The force constants were fitted to the forces in 78 randomly displaced supercells, with Born charges found by perturbation theory with r²SCAN.", "The strongest bonds set the cubic forces' share, which says little of a loosely held atom.", "The carriers' medians are weighted by the heat that each mode carries, and that of the free path needn't be the product of the other two. These medians follow whichever modes still carry the heat, so more scattering can raise them.", "Branches are counted from the lowest at each wavevector.", "The phonons' mesh has 1,445 wavevectors, and a listed mode's share of the heat is that of all its equivalent wavevectors together. The modes nearest Γ also stand for the longer waves that the mesh misses, so their shares, and those of the lowest frequencies, depend on the mesh. The four-phonon rates are sampled at random, so the lifetime and share of a mode that is scattered mostly that way can be far off.", "Tunnelling between branches is in the conductivity, and is left out of the shares of the heat and of the medians.", "Wavevectors q are in the reciprocal axes of the conventional cell.", "The remaining notes are on the crystal's structure and ground state.", "r²SCAN puts Cu's and Ag's filled d levels too high, so such a compound's gap is typically 0.8 to 1.5 eV too narrow, and can close."], "caution": "Some of these results are doubtful; see the notes after them.", "values": {"conductivity_W_per_m_K": 9.9, "conductivity_by_axis_W_per_m_K": {"a": 8.8, "b": 8.8, "c": 12}, "isotopically_pure_conductivity_W_per_m_K": 9.9, "conductivity_in_100_nm_grains_W_per_m_K": 7.6, "conductivity_by_axis_within_one_100_nm_grain_W_per_m_K": {"a": 7.4, "b": 7.4, "c": 8.1}, "frequency_below_which_heat_is_carried_in_100_nm_grains_cm-1": {"50%": 116, "90%": 286}, "percent_of_heat_by_the_lowest_three_branches_in_100_nm_grains": 25, "lattice_thermal_diffusivity_mm2_per_s": 3.0, "isochoric_heat_capacity_MJ_per_m3_K": 3.25, "heat_carriers": {"median_free_path_nm": 17, "median_speed_km_per_s": 3.6, "median_lifetime_ps": 4.9, "percent_of_heat_capacity_that_carries_half_the_heat": 2.6}, "frequency_below_which_heat_is_carried_cm-1": {"50%": 94, "90%": 252}, "percent_of_heat_by_frequency_cm-1": {"0 to 50": 24, "50 to 100": 28, "100 to 150": 23, "150 to 200": 10, "200 to 250": 5, "250 to 300": 3, "300 to 350": 2, "350 to 400": 1, "over 400": 4}, "percent_of_heat_by_branch": {"1": 12, "2": 11, "3": 8, "4": 7, "5": 8, "6": 11, "7 to 24": 44}, "modes_that_carry_the_most_heat": [{"branch": 4, "at": "q = (1/17, 0, 1/5)", "equivalent_wavevectors": 12, "frequency_cm-1": 48, "speed_km_per_s": 5.2, "lifetime_ps": 16, "percent_of_heat": 2.5}, {"branch": 5, "at": "q = (0, 0, 1/5)", "equivalent_wavevectors": 2, "frequency_cm-1": 42, "speed_km_per_s": 7.8, "lifetime_ps": 44, "percent_of_heat": 2.3}, {"branch": 2, "at": "q = (1/17, 1/17, 1/5)", "equivalent_wavevectors": 12, "frequency_cm-1": 43, "speed_km_per_s": 5.5, "lifetime_ps": 15, "percent_of_heat": 2.2}, {"branch": 2, "at": "q = (2/17, 0, 1/5)", "equivalent_wavevectors": 12, "frequency_cm-1": 46, "speed_km_per_s": 5.4, "lifetime_ps": 16, "percent_of_heat": 2.2}, {"branch": 1, "at": "q = (2/17, 1/17, 1/5)", "equivalent_wavevectors": 24, "frequency_cm-1": 51, "speed_km_per_s": 4.7, "lifetime_ps": 9.2, "percent_of_heat": 1.7}, {"branch": 1, "at": "q = (1/17, 0, 0)", "equivalent_wavevectors": 6, "frequency_cm-1": 12, "speed_km_per_s": 1.7, "lifetime_ps": 160, "percent_of_heat": 1.7}, {"branch": 2, "at": "q = (0, 0, 1/5)", "equivalent_wavevectors": 2, "frequency_cm-1": 8, "speed_km_per_s": 1.5, "lifetime_ps": 690, "percent_of_heat": 1.4}, {"branch": 1, "at": "q = (0, 0, 1/5)", "equivalent_wavevectors": 2, "frequency_cm-1": 8, "speed_km_per_s": 1.5, "lifetime_ps": 690, "percent_of_heat": 1.4}], "heat_capacity_weighted_anharmonic_linewidth_percent_of_frequency": 3.5, "cubic_forces_at_classical_thermal_displacements_percent_of_harmonic": 24, "four_phonon_percent_of_heat_carrying_phonons_scattering": 17, "tunnelling_percent_of_conductivity": 3}, "structure": {"cell": {"a": 2.984, "c": 12.418}, "sites": [["Ag", "2c", "1/3", "2/3", 0.25], ["Ga", "2a", 0, 0, 0], ["O", "4f", "1/3", "2/3", 0.0808]], "relaxed_in": "r²SCAN", "starting_structure": "a calculated one from the Open Quantum Materials Database"}, "ground_state": {"method": "r²SCAN", "program": "dft", "energy_above_hull_meV_per_atom": 0, "magnetic_order": "none"}, "notes_on_the_results": {"notes": ["The conductivity would be 38% higher without four-phonon scattering, and 1% lower in the relaxation-time approximation. The rise without four-phonon scattering is more than those collisions' share suggests, partly since it rests on modes with little other scattering, which are sampled coarsely.", "Our own correction for the longest sound waves, which phono3py's mesh samples poorly, gives 5% of the conductivity.", "The grains' walls are taken to scatter every phonon. The conductivity in grains includes 0.33 W/(m K) of tunnelling, which was calculated again with the walls' scattering added to the modes' widths. The values by axis within one grain include tunnelling.", "Tunnelling isn't calculated again for the mean values without four-phonon scattering and with one isotope of each element, but is held at 0.33 W/(m K).", "By the fitted force constants, the lowest optical mode at Γ is 34 cm⁻¹, moving the atoms mostly perpendicular to c, with 70% of its kinetic energy on Ga and 30% on O; and the lowest mode of the waves that double the cell, at A, is 20 cm⁻¹, moving the atoms mostly perpendicular to c, with 41% of its kinetic energy on Ga, 40% on Ag and 19% on O. Under 40 cm⁻¹ the fit can be off by tens of cm⁻¹, and can hide a weak instability. A mode can be low because its atoms are heavy, so these shares needn't show which atom is held most loosely.", "A separate calculation of its harmonic spectrum, by frozen waves, found no imaginary mode at its own wavevectors."]}, "run_times": {"this_property": ["Drawing of randomly displaced supercells: 1 s on 4 vCPUs (AMD EPYC).", "r²SCAN single point, 64 runs: from 8 s (40 atoms, 16 k-points) to 17 s (40 atoms, 24 k-points) on 16 vCPUs (AMD EPYC), summing to 13 min.", "r²SCAN single point, 18 runs: from 21 s (24 atoms, 24 k-points) to 32 s (24 atoms, 32 k-points) on 4 vCPUs (AMD EPYC), summing to 8.0 min.", "r²SCAN DFPT permittivity and Born charges with their ground state (8 atoms, 243 k-points, further k-points of its own for the field's response): 27 s on 4 vCPUs (AMD EPYC).", "phono3py and FourPhonon, phonon Boltzmann transport with three-phonon scattering and randomly sampled four-phonon processes, after a fit of force constants to given forces (8 atoms, 1,445 three-phonon q-points): 4.2 min on 16 vCPUs (AMD EPYC).", "Together these used 5.2 vCPU-hours."]}}